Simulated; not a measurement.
{"formula": "Tl2YInCl6", "space_group": "R3", "property": "band gap", "method": {"name": "HSE06, without phonons or spin–orbit coupling, but for the values that name the coupling", "program": "dft", "known_error": "In our tests on ten halides of Tl or Pb, HSE06 without spin–orbit coupling missed the measured gap by 0.3 eV on average, either way."}, "notes": ["The change that spin–orbit coupling makes to the gap is from HSE06 made self-consistent with it.", "In our tests on five halides of Tl or Pb, HSE06's gap with the coupling was 0.4 to 1.0 eV narrower than the measured one.", "Coordinates of k are in the reciprocal axes of the conventional cell."], "caution": "The crystal's structure or ground state is in some doubt; see the notes after the results.", "values": {"band_gap_eV": 3.52, "gap_type": "indirect, but nearly direct", "valence_top_at": "Γ", "conduction_bottom_at": "zone-boundary point k = (0, 0, 1.5)", "least_direct_gap_eV": 3.55, "least_direct_gap_at": "zone-boundary point k = (0, 0, 1.5)", "band_gap_with_spin_orbit_eV": 3.33, "gap_type_with_spin_orbit": "indirect", "least_direct_gap_with_spin_orbit_eV": 3.4}, "structure": {"cell": {"a": 7.97, "c": 16.574}, "sites": [["Tl", "3a", 0, 0, 0], ["Tl", "3a", 0, 0, 0.4802], ["Y", "3a", 0, 0, 0.7275], ["In", "3a", 0, 0, 0.2471], ["Cl", "9b", 0.0259, 0.4158, 0.4753], ["Cl", "9b", 0.0817, 0.6801, 0.2946]], "relaxed_in": "r²SCAN+rVV10", "starting_structure": "a calculated one from the Alexandria database"}, "ground_state": {"method": "r²SCAN+rVV10", "program": "dft", "energy_above_hull_meV_per_atom": 60, "band_gap_eV": 2.96, "band_gap_with_spin_orbit_eV": 2.75, "magnetic_order": "none"}, "notes_on_the_results": {"notes": ["The remaining notes are on the crystal's structure and ground state.", "The crystal's relaxation moved far from the starting structure."]}, "run_times": {"this_property": ["HSE06 single point with band energies, 2 runs (10 atoms, bands at 2 k-points): 22 s (16 k-points) and 36 s (50 k-points) on 16 vCPUs (Intel Xeon).", "HSE06+SOC single point with band energies (10 atoms, 16 k-points, bands at 2 k-points): 2.4 min on 16 vCPUs (Intel Xeon).", "Together these used 54 vCPU-minutes."]}}